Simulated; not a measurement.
{"formula": "RhPd2Ag", "space_group": "P4/mmm", "property": "relaxed structure and formation energy", "method": {"name": "r²SCAN", "program": "dft", "known_error": "On alloys and other crystals with few anions or none in our tests, it missed measured formation enthalpies by 0.05 eV per atom and volumes by 1.5% on average. Its competing phases and elements may have used any of our builds. Put on one zero, their energies agreed within 0.13 meV per atom in nine of ten, but about one magnetic run in fifty ended in another state."}, "notes": ["A learned potential took the relaxation's first steps, and DFT finished it. No distortion of lower symmetry was looked for, except any that an order of spins or orbitals brings, so the crystal may be unstable against one.", "The hull is built from a list of measured and predicted phases of these elements, in the same method. Most of those were relaxed by a learned potential and then loosely by DFT, which in a few left the potential's cell as it was.", "In our tests the cohesive energies of 22 transition metals missed by 0.4 eV per atom on average, and a compound carries its elements' errors in proportion.", "The states at the Fermi level are averaged over about 0.1 eV.", "The formation energy is relative to fcc Rh, fcc Pd (ferromagnetic in r²SCAN, unlike the real metal; the moments lower that metal by about 10 meV per Pd atom) and fcc Ag.", "Our list of phases has no other structure of this formula, so none was compared.", "The calculation leaves out spin–orbit coupling, which is strong on Rh, and can change or remove the moments, and with them the order and any gap.", "r²SCAN can give a metal moments that are too large, or that the real one lacks, and can choose the wrong order."], "structure": {"cell": {"a": 2.777, "c": 7.927}, "sites": [["Rh", "1a", 0, 0, 0], ["Pd", "2h", 0.5, 0.5, 0.2382], ["Ag", "1b", 0, 0, 0.5]], "relaxed_in": "r²SCAN", "before_relaxation": {"source": "a calculated one from the Alexandria database", "space_group": "P4/mmm", "cell": {"a": 2.805, "c": 7.993}, "sites": [["Rh", "1a", 0, 0, 0], ["Pd", "2h", 0.5, 0.5, 0.2381], ["Ag", "1b", 0, 0, 0.5]]}}, "values": {"formation_energy_eV_per_atom": 0.026, "energy_above_hull_meV_per_atom": 65, "cohesive_energy_eV_per_atom": 4.1, "band_gap_eV": 0.0, "states_at_fermi_level_per_eV_per_atom": 0.52, "unenhanced_sommerfeld_coefficient_mJ_per_K2_per_mol_of_atoms": 1.23, "density_g_per_cm3": 11.51, "volume_Å3_per_atom": 15.28, "magnetic_order": "ferromagnetic", "kind_of_order_is_decided_in_this_method": true, "net_moment_μB_per_formula_unit": 1.93, "dimensions_of_bonding": 3, "is_polar": false, "nearest_neighbours_Å": {"Rh–Pd": 2.72, "Ag–Ag": 2.78}, "neighbours": {"Rh": "8 Pd at 2.72 Å and 4 Rh at 2.78 Å [cuboctahedron]", "Pd": "4 Rh at 2.72 Å, 4 Pd at 2.78 Å and 4 Ag at 2.86 Å [cuboctahedron]", "Ag": "4 Ag at 2.78 Å and 8 Pd at 2.86 Å [cuboctahedron]"}, "shortest_distances_of_other_pairs_Å": {"Rh–Ag": 3.96}, "lowest_mixture_of_other_formulas": [{"formula": "PdAg", "space_group": "R-3m", "share_of_atoms": 0.5, "formation_energy_eV_per_atom": -0.076, "structure_is_from": "the Materials Project"}, {"formula": "Pd", "share_of_atoms": 0.25}, {"formula": "Rh", "share_of_atoms": 0.25}], "energy_above_that_mixture_meV_per_atom": 65}, "run_times": {"relaxation_and_ground_state": ["The learned potential PET-MAD, first guess at the structure, which DFT may not use (4 atoms): 10 s on 4 vCPUs (Intel Xeon).", "r²SCAN single point, 12 runs: from 5 s (4 atoms, 128 k-points, spin-polarised) to 21 s (8 atoms, 400 k-points, spin-polarised, light settings) on 4 vCPUs (Intel Xeon), summing to 2.6 min.", "r²SCAN single point, 4 runs (spin-polarised): from 12 s (16 atoms, 192 k-points, light settings) to 42 s (16 atoms, 256 k-points, light settings) on 16 vCPUs, summing to 97 s.", "r²SCAN relaxation (4 atoms, 588 k-points, spin-polarised, 6 steps): 21 s on 4 vCPUs (Intel Xeon).", "r²SCAN relaxation, 2 runs (spin-polarised): 10 s (4 atoms, 3,468 k-points, 5 steps) and 63 s (8 atoms, 1,734 k-points, 4 steps) on 16 vCPUs.", "r²SCAN single point, 2 runs (8 atoms, spin-polarised, light settings): 54 s (400 k-points) and 66 s (384 k-points) on 4 vCPUs (Intel Xeon).", "r²SCAN single point with band energies (4 atoms, 3,468 k-points, bands at 328 k-points, spin-polarised): 8 s on 16 vCPUs (AMD EPYC).", "Together these used 68 vCPU-minutes."]}}